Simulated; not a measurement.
{"formula": "Nd(HSeO3)(SeO3)·2H2O", "space_group": "P2_12_12_1", "property": "relaxed structure and formation energy", "method": {"name": "r²SCAN+rVV10", "program": "our DFT code", "known_error": "On layered crystals in our tests, it missed measured formation enthalpies by 0.08 eV per atom and volumes by 1.9% on average. Its competing phases and elements may have used any of our builds. Put on one zero, their energies agreed within 0.13 meV per atom in nine of ten, but about one magnetic run in fifty ended in another state."}, "notes": ["DFT took every step of the relaxation. No distortion of lower symmetry was looked for, except any that an order of spins or orbitals brings, so the crystal may be unstable against one.", "The hull is built from a list of measured and predicted phases of these elements, in the same method. Most of those were relaxed by a learned potential and then loosely by DFT, which in a few left the potential's cell as it was.", "The formation energy leaves out zero-point energy, which matters with so much hydrogen.", "A label such as H1 counts that element's sites, in the structure's order.", "Nd is calculated as trivalent, with its 4f electrons held in the core, so their moment and levels are left out. Its PAW file is pslibrary's, regenerated with an added f projector that was set by agreement with VASP.", "Holding 4f in the core leaves false steps in formation energy from one lanthanide to the next. In our tests against measurement, and relative to La₂O₃, the sesquioxides in plain r²SCAN are bound too weakly by 0.4 eV for each Pr, 0.25 for Nd and 0.1 for Sm, and too strongly by up to 0.1 for Tb to Er and 0.2 for Tm. Gd's and Lu's, with 4f in the valence, are 0.15 and 0.2 too weak on that scale. The steps are smaller in alloys. The energy above the hull mostly cancels these steps. A frozen 4f shell overstates the lanthanides' contraction. In our r²SCAN tests against measured cells, insulators' volumes were typically 2% too large with Pr or Nd and 1 to 2% too small with Dy to Tm, against 0.5% too large with Y, La or Lu.", "The gap in r²SCAN+rVV10 is usually too narrow, but the 4f levels that are left out, above all Pr's and Tb's, can really lie inside a wide gap, and make the real one narrower still."], "caution": "Some of these results are doubtful; see the notes after them.", "structure": {"cell": {"a": 6.63, "b": 7.076, "c": 16.004}, "sites": [["Nd", "4a", 0.1189, 0.1569, 0.2081], ["H", "4a", 0.0155, 0.4764, 0.0985], ["H", "4a", 0.104, 0.0944, 0.9638], ["H", "4a", 0.0815, 0.2504, 0.8954], ["H", "4a", 0.1164, 0.3313, 0.0341], ["H", "4a", 0.2409, 0.1705, 0.5421], ["Se", "4a", 0.1706, 0.3437, 0.4235], ["Se", "4a", 0.1483, 0.3475, 0.725], ["O", "4a", 0.0249, 0.8388, 0.6976], ["O", "4a", 0.1158, 0.231, 0.5206], ["O", "4a", 0.0548, 0.9557, 0.0821], ["O", "4a", 0.1516, 0.218, 0.9473], ["O", "4a", 0.1453, 0.155, 0.3604], ["O", "4a", 0.1229, 0.3817, 0.0921], ["O", "4a", 0.1952, 0.4779, 0.2616], ["O", "4a", 0.1947, 0.8331, 0.2526]], "relaxed_in": "r²SCAN+rVV10", "before_relaxation": {"source": "a calculated one from the Materials Project", "space_group": "P2_12_12_1", "cell": {"a": 6.865, "b": 7.235, "c": 16.618}, "sites": [["Nd", "4a", 0.132, 0.1138, 0.2143], ["H", "4a", 0.0307, 0.4241, 0.0971], ["H", "4a", 0.1103, 0.0624, 0.9682], ["H", "4a", 0.1485, 0.184, 0.8921], ["H", "4a", 0.1624, 0.2957, 0.0412], ["H", "4a", 0.203, 0.1722, 0.5431], ["Se", "4a", 0.1343, 0.3112, 0.4198], ["Se", "4a", 0.167, 0.3872, 0.7266], ["O", "4a", 0.0264, 0.8935, 0.7095], ["O", "4a", 0.0769, 0.2094, 0.5165], ["O", "4a", 0.0906, 0.9127, 0.0922], ["O", "4a", 0.1018, 0.1889, 0.948], ["O", "4a", 0.125, 0.1158, 0.3619], ["O", "4a", 0.1366, 0.3311, 0.0979], ["O", "4a", 0.1826, 0.4369, 0.2641], ["O", "4a", 0.1902, 0.79, 0.2666]]}}, "values": {"formation_energy_eV_per_atom": -1.476, "energy_above_hull_meV_per_atom": 0, "band_gap_eV": 4.98, "gap_is_direct": false, "least_direct_gap_eV": 5.05, "density_g_per_cm3": 3.85, "volume_Å3_per_atom": 11.73, "magnetic_order_without_4f_moments": "none", "dimensions_of_bonding": 2, "is_polar": false, "nearest_neighbours_Å": {"H–O": 0.97, "Se–O": 1.68, "Nd–O": 2.37}, "neighbours": {"Nd": "8 O at 2.37 to 2.50 Å", "H1 and H3": "1 O at 0.98 Å, facing 1 O at 1.76 to 1.78 Å (O–H···O 163 to 172°)", "H2": "1 O at 0.97 Å, facing 1 O at 2.16 Å (O–H···O 135°)", "H4 and H5": "1 O at 0.99 to 1.00 Å, facing 1 O at 1.62 to 1.74 Å (O–H···O 166 to 174°)", "Se1 and Se2": "3 O at 1.68 to 1.78 Å [SeO₃ trigonal pyramid]", "O1, O3 and O5": "1 Se at 1.68 to 1.69 Å and 1 Nd at 2.37 to 2.50 Å", "O2": "1 H at 0.99 Å and 1 Se at 1.78 Å", "O4": "2 H at 0.97 and 0.98 Å (107° apart)", "O6": "2 H at 0.98 and 1.00 Å (108° apart) and 1 Nd at 2.44 Å", "O7 and O8": "1 Se at 1.71 to 1.72 Å and 2 Nd at 2.45 to 2.50 Å"}, "lowest_mixture_of_other_formulas": [{"formula": "Nd2(SeO3)3", "space_group": "Pnma", "share_of_atoms": 0.438, "formation_energy_eV_per_atom": -2.059, "structure_is_from": "the Materials Project"}, {"formula": "H2O", "space_group": "R-3", "share_of_atoms": 0.375, "formation_energy_eV_per_atom": -1.067, "structure_is_from": "the Materials Project"}, {"formula": "H2SeO3", "space_group": "P2_12_12_1", "share_of_atoms": 0.188, "formation_energy_eV_per_atom": -0.918, "structure_is_from": "the Materials Project"}], "energy_above_that_mixture_meV_per_atom": -3}, "measured": ["Measured on NdH5Se2O8 (P21/c): volume 12.20 Å³/atom (293 K, diffraction)."], "notes_on_the_results": {"notes": ["The crystal's relaxation moved far from the starting structure.", "Through its 8 O, Nd shares edges with 2 Nd and 1 Se, and corners with 5 Se. Through its 3 O, Se1 shares corners with 2 Nd. Through its 3 O, Se2 shares an edge with 1 Nd, and corners with 3 Nd.", "The strongest bonds, judged by their lengths, form layers and separate H₂O groups, and the shortest contact between those is H–O at 1.62 Å. Between atoms other than H it is O–O at 2.60 Å.", "Started from a learned potential's guess instead, DFT ends with 64 of the 64 atoms over 0.15 Å from the places that are given, by up to 0.92 Å for H. That is 157 meV lower for all 64 atoms together.", "The formation energy is relative to double hcp Nd, H₂ molecules, trigonal Se and O₂ molecules.", "Another structure of this formula, in space group P2_1/c, lies 3 meV per atom below the crystal, which counts as a tie, and its volume is about 2% larger.", "No moments survive from a start with parallel spins.", "The band gap is indirect, from Γ to a point near k = (0, 0.42, 0). The least direct gap lies at a point near k = (0, 0.33, 0). Here k is in the reciprocal axes of the conventional cell."]}, "run_times": {"relaxation_and_ground_state": ["The learned potential PET-OMat, first guess at the structure, which DFT may not use (64 atoms): 27 s on 4 vCPUs (Intel Xeon).", "Our DFT code, r²SCAN+rVV10 single point, 2 runs (64 atoms, spin-polarised): 23 s (12 k-points) and 24 s (18 k-points) on 16 vCPUs.", "Our DFT code, r²SCAN+rVV10 relaxation, 5 runs (64 atoms): from 32 s (8 k-points, 11 steps) to 68 s (18 k-points, 12 steps) on 16 vCPUs, summing to 4.1 min.", "Our DFT code, r²SCAN+rVV10 single point with band energies, 3 runs (64 atoms, 18 k-points): from 23 s (bands at 15 k-points) to 77 s (bands at 37 k-points) on 16 vCPUs, summing to 2.0 min.", "Together these used 1.9 vCPU-hours."]}}